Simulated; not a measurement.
{"property": "core-level binding energies and their shifts (XPS)", "surface": "bare Mo(110)", "species": "What this step leaves on the surface.", "step": "Dissociative adsorption, on bare Mo(110): SiHMe₃ dissociates at its bond to H", "equation": "SiHMe₃ → SiMe₃* + H*", "notation": "A star marks what is bound to the surface. Me is methyl.", "molecules": ["SiHMe₃, trimethylsilane"], "structure_from": "r²SCAN+rVV10 in our DFT code relaxed it, after a search with a learned potential. In that functional the step's energy is -2.14 eV, where a negative one is downhill. That doesn't show that the step occurs, and the product may have lower forms.", "series": ["Core levels after a step on several surfaces: SiHMe₃ dissociates at its bond to H, changing the surface", "Core levels after a step on bare Mo(110): SiMe₃L dissociates at its bond to L, changing the ligand L", "Core levels after a step on bare Mo(110): a precursor of Si dissociates at its bond to H, changing the rest of the precursor"], "slab": "The slab was cut from the bulk crystal, with 4 atomic layers. The lowest 2 are held at the bulk's places. Here its cell has 64 Mo, Si, 10 H and 3 C in all, on 1.12 nm², which makes 0.89 of the added species per nm².", "definition": "A binding energy is the energy that takes one electron out of that atom's core shell, with the other electrons relaxed and the nuclei held, as in the main line of an X-ray photoelectron spectrum (XPS). It counts from the Fermi level. For a shift from a gas, the clean face's work function is added. A shift is this line less the other, so that a positive one is a higher binding energy. Its initial-state part is the change in the depth of the shell's Kohn–Sham level without a hole, and its final-state part is the rest, which is negative where the hole is better screened. Satellites, multiplets and vibrations are left out.", "method": "Plane-wave PAW DFT in VASP 6.6.1, in r²SCAN, RPBE and PBEsol, all on that one structure, with a cutoff of 450 eV, real-space projectors, Gaussian smearing of 0.15 eV, a Γ-centred 3×3 mesh, and the Coulomb kernel cut off across the vacuum. The PAW files are Mo_sv, Si_GW, H and C. Each energy is the difference of two self-consistent total energies, with and without the hole (ΔSCF). The hole is spherical and has no spin, and the rest of the core is frozen. The runs have no spin. The electron goes to the Fermi level. Our own classical correction, for a charge and its mirror image with the calculated dipole, takes out the repulsion of the hole's periodic images. Charges are Bader's, from critic2, and count the hole's own. They're only a rough guide to a shift, since a hole makes its atom's basin swell, and the border between two atoms of one element moves easily. So a species' gain of Bader electrons overstates what the hole draws from the slab, most of all where its atom is bonded to the surface. A bond here is a distance within about 0.4 Å of the sum of two covalent radii. For H that is 0.3 Å, so a line's fragment may be named without an H that bridges to the surface.", "scale": "The calculation gives only differences, so each functional is made to match one measured line of each element, which no shift depends on: Si 2p3/2 at 107.1 eV in SiH4 gas (our estimate from the 107.3 eV that Ozaki et al., 2016 give for Si 2p, which we take for the doublet's centre); C 1s at 290.84 eV in CH4 gas (as given by Wang and Chong, 2025); Mo 3d5/2 at 227.9 eV from the Fermi level in molybdenum (as given by the X-Ray Data Booklet).", "known_errors": "Our lab check was on faces of metals, clean and with atoms or small molecules. r²SCAN missed 19 measured shifts of the substrate's own top atoms by 0.07 eV on average, or 20% of their mean size (RPBE by 0.06 eV and PBEsol by 0.06 eV), and by 0.1 at most, and had the right sign in 15 of the 15 of 0.2 eV or more. It missed 34 binding energies by 0.20 eV on average, or 0.05% (RPBE by 0.26 eV and PBEsol by 0.27 eV), and by 0.7 at most. In a change of those from one species or surface to another it missed by 0.29 eV, or 23% of the changes' mean size. That met our own marks. It had no case like this one, with such a species on this sort of substrate, so these values' errors may be larger. On the molecules by which we chose the PAW files, r²SCAN's shifts differed on average from those of all-electron PySCF, whose whole core relaxes, by 0.18 eV for Si (7%; 6 molecules; 0.11 eV in the final-state part alone), 0.05 eV for C (1%; 10 molecules; 0.03 eV in the final-state part alone) and 0.17 eV for Mo (3%; 4 molecules; 0.04 eV in the final-state part alone). In tests on Al, Cu or Ru, a line moved by 0.02 eV on average and 0.07 at most with the holes twice as far apart, at the same coverage (6 holes, in PBEsol); by 0.01 eV on average and 0.02 at most with a finer k-mesh (6 holes, in PBEsol); by 0.04 eV on average and 0.14 at most with a cutoff of 600 eV and exact projectors (6 holes, in r²SCAN). At the top of a tall species the holes' distance moved one by 0.11 eV. No thicker slab of a metal was tested. No shift of a surface species from a free molecule was checked against measurements, and such a one also has the error of the face's vacuum level. The lines are for this coverage, and include the field of the species in the other cells. In three PBEsol tests outside metals, a quarter of the coverage moved a line by 0.14 to 0.37 eV, or 14 to 27% of the species' change to the vacuum level. A line also depends on its structure: bonds 0.02 Å shorter moved one molecule's Hf 4f by 0.22 eV.", "substrate": {"about": "Its own lines are of a hole in a supercell of 64 atoms of the bulk crystal, at the slab's calculated lattice. The scales' crystals have lattices of their own, so even a pure metal's line can differ a little from the one that sets its scale.", "binding_energy_eV": {"Mo 3d5/2": {"r²SCAN": 227.9, "RPBE": 227.9, "PBEsol": 227.9}}, "clean_face's_work_function_eV": {"r²SCAN": 4.63, "RPBE": 4.45, "PBEsol": 4.74}, "work_function_with_the_species_in_r²SCAN_eV": 3.98}, "lines": [{"line": "Si 2p3/2", "atom": "Si1", "which_is": "Si in C3H9Si, bonded to 3 C, and to 3 Mo of the surface", "atoms_like_it_with_itself": 1, "bond_lengths_ang": {"C": [1.89, 1.92, 1.92], "surface Mo": [2.62, 2.73, 2.82]}, "height_over_the_clean_face's_outermost_heavy_atom_ang": 2.3, "binding_energy_eV": {"r²SCAN": 99.79, "RPBE": 99.84, "PBEsol": 99.87}, "shifts": [{"from": "free SiHMe3's Si bonded to H and 3 C", "eV": {"r²SCAN": -1.54, "RPBE": -1.64, "PBEsol": -1.38}, "initial-state_part_in_r²SCAN_eV": 1.36, "final-state_part_in_r²SCAN_eV": -2.9}], "in_r²SCAN": {"bader_charge_without_and_with_the_hole_e": [1.77, 0.94], "species'_gain_of_bader_electrons_with_the_hole": 0.85, "correction_for_the_hole's_images_already_included_eV": -0.01}}, {"line": "C 1s", "atom": "C2", "which_is": "C in C3H9Si, bonded to 3 H and Si, and to Mo of the surface", "atoms_like_it_with_itself": 2, "bond_lengths_ang": {"H": [1.09, 1.09, 1.12], "Si": [1.92], "surface Mo": [2.65]}, "height_over_the_clean_face's_outermost_heavy_atom_ang": 2.8, "binding_energy_eV": {"r²SCAN": 283.92, "RPBE": 283.95, "PBEsol": 283.96}, "shifts": [{"from": "free SiHMe3's C bonded to 3 H and Si", "eV": {"r²SCAN": -1.37, "RPBE": -1.51, "PBEsol": -1.29}, "initial-state_part_in_r²SCAN_eV": 1.52, "final-state_part_in_r²SCAN_eV": -2.89}], "in_r²SCAN": {"bader_charge_without_and_with_the_hole_e": [-0.69, -1.39], "species'_gain_of_bader_electrons_with_the_hole": 0.57, "range_of_the_like_atoms'_initial-state_shifts_from_this_one_eV": [0.0, 0.07], "correction_for_the_hole's_images_already_included_eV": -0.02}}, {"line": "C 1s", "atom": "C3", "which_is": "C in C3H9Si, bonded to 3 H and Si", "atoms_like_it_with_itself": 1, "bond_lengths_ang": {"H": [1.09, 1.09, 1.1], "Si": [1.89]}, "height_over_the_clean_face's_outermost_heavy_atom_ang": 3.5, "binding_energy_eV": {"r²SCAN": 283.82, "RPBE": 283.87, "PBEsol": 283.85}, "shifts": [{"from": "free SiHMe3's C bonded to 3 H and Si", "eV": {"r²SCAN": -1.47, "RPBE": -1.59, "PBEsol": -1.4}, "initial-state_part_in_r²SCAN_eV": 0.85, "final-state_part_in_r²SCAN_eV": -2.32}], "in_r²SCAN": {"bader_charge_without_and_with_the_hole_e": [-0.71, -1.39], "species'_gain_of_bader_electrons_with_the_hole": 0.53, "correction_for_the_hole's_images_already_included_eV": -0.08}}, {"line": "Mo 3d5/2", "atom": "Mo4", "which_is": "surface Mo bonded to H and 10 Mo, and to C and Si of the species", "atoms_like_it_with_itself": 2, "bond_lengths_ang": {"H": [2.12], "Mo": "2.71 to 3.17", "species C": [2.62], "species Si": [2.73]}, "height_over_the_clean_face's_outermost_heavy_atom_ang": 0.1, "binding_energy_eV": {"r²SCAN": 227.82, "RPBE": 227.81, "PBEsol": 227.82}, "shifts": [{"from": "the substrate's own line", "eV": {"r²SCAN": -0.07, "RPBE": -0.09, "PBEsol": -0.08}, "initial-state_part_in_r²SCAN_eV": 0.05, "final-state_part_in_r²SCAN_eV": -0.12}], "in_r²SCAN": {"bader_charge_without_and_with_the_hole_e": [0.12, -0.32], "correction_for_the_hole's_images_already_included_eV": 0.0}}, {"line": "Mo 3d5/2", "atom": "Mo5", "which_is": "surface Mo bonded to H and 10 Mo", "atoms_like_it_with_itself": 2, "bond_lengths_ang": {"H": [1.9], "Mo": "2.65 to 3.15"}, "height_over_the_clean_face's_outermost_heavy_atom_ang": 0.0, "binding_energy_eV": {"r²SCAN": 227.7, "RPBE": 227.69, "PBEsol": 227.69}, "shifts": [{"from": "the substrate's own line", "eV": {"r²SCAN": -0.19, "RPBE": -0.21, "PBEsol": -0.21}, "initial-state_part_in_r²SCAN_eV": -0.11, "final-state_part_in_r²SCAN_eV": -0.08}], "in_r²SCAN": {"bader_charge_without_and_with_the_hole_e": [0.1, -0.34], "range_of_the_like_atoms'_initial-state_shifts_from_this_one_eV": [0.0, 0.08], "correction_for_the_hole's_images_already_included_eV": 0.0}}, {"line": "Mo 3d5/2", "atom": "Mo6", "which_is": "surface Mo bonded to H and 10 Mo, and to Si of the species", "atoms_like_it_with_itself": 1, "bond_lengths_ang": {"H": [2.03], "Mo": "2.69 to 3.16", "species Si": [2.62]}, "height_over_the_clean_face's_outermost_heavy_atom_ang": 0.0, "binding_energy_eV": {"r²SCAN": 227.71, "RPBE": 227.7, "PBEsol": 227.69}, "shifts": [{"from": "the substrate's own line", "eV": {"r²SCAN": -0.19, "RPBE": -0.2, "PBEsol": -0.21}, "initial-state_part_in_r²SCAN_eV": -0.1, "final-state_part_in_r²SCAN_eV": -0.09}], "in_r²SCAN": {"bader_charge_without_and_with_the_hole_e": [0.16, -0.31], "correction_for_the_hole's_images_already_included_eV": 0.0}}], "agreement_of_the_functionals": {"shifts_whose_sign_they_agree_on": 5, "shifts_whose_sign_they_disagree_on": 0, "other_shifts_within_0.1_eV_of_zero_in_one_or_more": 1, "their_mean_span": "0.12 eV, or 15% of the shifts' mean size"}, "clean_face's_top_atoms'_binding_energies_in_r²SCAN_eV": ["Mo bonded to 10 Mo, 0.0 Å deep: 227.71", "Mo bonded to 14 Mo, 2.1 Å deep: 228.03"], "structure": {"about": "In Å, with z along the outward normal. The atoms with lines are numbered, and the rest of the species and the slab's nearest atoms follow.", "cell_ang": [[10.891, 0.0, 0.0], [-3.63, 10.268, 0.0], [0.0, 0.0, 22.0]], "atoms": ["Si1 0.00 0.00 0.00", "C2 0.14 1.84 0.51", "C3 1.07 -0.87 1.30", "Mo4 -1.52 -0.80 -2.13", "Mo5 3.94 -0.80 -2.25", "Mo6 1.19 -0.78 -2.20", "C -1.77 -0.57 0.47", "H -2.26 0.23 1.02", "H -1.68 -1.46 1.10", "H -2.56 -0.87 -0.28", "H 0.09 2.71 -0.20", "H 1.09 1.98 1.03", "H -0.69 2.06 1.19", "H 2.12 -0.57 1.22", "H 0.71 -0.59 2.30", "H 1.01 -1.95 1.19", "H 2.67 0.12 -1.16", "Mo 0.26 1.81 -2.14", "Mo 6.62 -0.78 -2.28", "Mo 3.02 -2.07 -4.39", "Mo 4.83 0.50 -4.39", "Mo 0.28 -2.07 -4.38", "Mo 2.10 0.51 -4.38", "Mo 4.83 -3.35 -2.25", "Mo -0.60 -3.36 -2.26", "Mo 2.11 -3.35 -2.25", "Mo -2.43 -2.07 -4.38", "Mo -0.61 0.49 -4.38", "Mo 3.00 -5.89 -2.27", "Mo 3.02 1.79 -2.25", "Mo -2.47 1.81 -2.29", "Mo 5.74 -2.07 -4.39", "Mo 5.74 1.78 -2.26", "Mo -3.34 -3.36 -2.26", "Mo -3.33 0.49 -4.38", "Mo 2.11 4.35 -2.25"]}, "run_times": ["the ground state of a slab in VASP, in PBEsol and then RPBE and then r²SCAN (78 atoms): 2,041 s on 16 vCPUs (AMD EPYC).", "a core hole of a slab in VASP, in PBEsol and then RPBE and then r²SCAN, 6 runs (78 atoms): 2,620 to 5,030 s each on 16 vCPUs (AMD EPYC, Intel Xeon)."]}